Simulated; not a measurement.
{"formula": "AgHg2GaS4", "space_group": "I-42m", "property": "point defect", "of": {"defect": "Hg on Ag's site"}, "method": {"name": "r²SCAN supercell at one k-point, searched from several starting structures in PBEsol, corrected for its size, and set against HSE06's band edges", "program": "VASP 6.6.1, with our DFT code for the band edges and the permittivity, and pydefect 0.10.1 for the correction", "known_error": "This sort of defect wasn't checked systematically, but donors' levels deeper than 0.1 eV were 0.4 eV from measured ones on average, and anion vacancies' 0.6 eV; formation energies were 0.5 eV off for Schottky and Frenkel pairs, nearly all in halides, and a like calculation of neutral oxygen vacancies was 0.8 eV off."}, "notes": ["Only the nearest neighbours are listed, so longer bonds may be left out.", "The remaining notes are on the crystal's structure and ground state.", "r²SCAN puts Cu's and Ag's filled d levels too high, so such a compound's gap is typically 0.6 to 1.1 eV too narrow, and can close."], "caution": "Some of these results are doubtful; see the notes after them.", "structure": {"cell": {"a": 5.841, "c": 11.124}, "sites": [["Ag", "2a", 0, 0, 0], ["Hg", "4d", 0, 0.5, 0.25], ["Ga", "2b", 0, 0, 0.5], ["S", "8i", 0.2304, 0.2304, 0.3856]], "relaxed_in": "r²SCAN", "starting_structure": "a calculated one, made by putting other elements into a structure from the Materials Project or the Crystallography Open Database and relaxing it with the learned potential PET-OMat"}, "values": {"host_band_gap_eV": 1.19, "stable_charges": [1, 0], "transition_levels": [{"charges": "+1/0", "above_valence_band_eV": 1.18, "below_conduction_band_eV": 0.01, "kind": "shallow donor"}], "formation_energy_with_fermi_level_at_valence_band_top_eV": {"+1": -0.96, "0": 0.23}, "formation_energy_with_fermi_level_in_mid_gap_eV": -0.36, "growth_for_these_energies": {"favours_the_defect": "most", "chemical_potentials_from_elements_at_0_K_eV": {"Hg": 0.0, "Ag": -0.17}, "in_equilibrium_with": ["the phases into which the crystal would decompose, in its place", "elemental Hg", "solid AgGaS₂ from the Materials Project", "solid HgGa₂S₄ from the Materials Project"]}, "opposite_growth": {"chemical_potentials_from_elements_at_0_K_eV": {"Hg": -0.45, "Ag": -0.18}, "in_equilibrium_with": ["the phases into which the crystal would decompose, in its place", "solid HgS from the Materials Project", "solid AgS₂ (structure by analogy)", "solid Ag₂HgS₂ from Alexandria"], "adds_to_formation_energy_eV": 0.43}}, "ground_state": {"method": "r²SCAN", "program": "our DFT code", "energy_above_hull_meV_per_atom": 18, "magnetic_order": "none"}, "notes_on_the_results": {"notes": ["Charges from +1 to −1 were calculated, in a supercell of 48 atoms whose images lie 10.8 Å apart. There, at one mean-value k-point, away from Γ, VASP relaxed eleven defect structures with PBEsol, and then, with r²SCAN, the best at each charge that the defect held. A relaxation stops, often at its first step in the second functional, once it is predicted to gain under 4 meV more in the first or 8 meV in the second, and that gain is counted. One that runs out of steps may have up to 50 meV left. The size correction (after Kumagai and Oba) uses a static permittivity of 13.5 to 19.1 by axis, from our DFT code's perturbation theory with r²SCAN. That functional gives this crystal a direct gap of only 0.53 eV, so the permittivity is a rough one, from a coarse k-mesh that avoids the points of high symmetry.", "Aligned by the mean electrostatic potential, HSE06's valence-band top lies 0.43 eV below r²SCAN's, and its conduction-band bottom 0.24 eV above r²SCAN's, whose gap is 0.52 eV with the supercell's settings. These values leave out spin–orbit coupling, which hardly changes the ground state's gap. Unless it is said below, a deep level stays put while those edges move, so its depth changes by that edge's shift.", "The level (+1/0) is shallow: no deeper state of its electron was found by a search that began in PBEsol, and a hydrogen-like model with a calculated band mass of 0.11 free-electron masses binds it by under 0.01 eV.", "At a charge of +1, it has 4 S at 2.58 Å, where Ag had 4 S at 2.56 Å.", "These energies put the crystal 18 meV per atom above its competing phases of other formulas, which is within the functional's error, so it is taken as level with them, which narrows the chemical potentials' range or fixes them.", "At a charge of −1 the extra electrons spread widely from each of the search's usual starting structures that settled in PBEsol, whose conduction band lies too low. So four distorted starting structures were relaxed again at a k-point where that band lies 0.64 eV higher. The lowest structure that kept those electrons localised was relaxed in r²SCAN at the usual k-point, and kept them there too.", "With the Fermi level at the valence-band top, the formation energy is 2.61 eV at a charge of −1. By these runs that charge is never stable, and in a larger cell the defect may not keep it.", "With the Fermi level less than 0.96 eV above the valence-band top its energy is below zero, so it would form until it had pushed the Fermi level back."]}, "run_times": {"this_property": ["Our DFT code, HSE06 single point with band energies (8 atoms, 75 k-points, bands at 1 k-point): 32 s on 16 vCPUs (AMD EPYC).", "Our DFT code, r²SCAN single point with band energies (8 atoms, 5×5×5 k-mesh, bands at 4 k-points): 8 s on 4 vCPUs (AMD EPYC).", "Our DFT code, r²SCAN DFPT permittivity and Born charges with their ground state (8 atoms, 75 k-points): 8.0 min on 4 vCPUs (AMD EPYC).", "Our DFT code, r²SCAN DFPT Γ-point phonons with their ground state (8 atoms, 75 k-points): 7.8 min on 16 vCPUs (AMD EPYC).", "pydefect, finite-size charge corrections, 11 runs: 2 s each on 4 vCPUs (Intel Xeon), summing to 22 s.", "Its runs, timed or not, include those on the perfect crystal, and any on an element, but not those behind its hull of competing phases."]}}